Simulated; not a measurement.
{"series": "Core levels after adsorption of N2O on hydroxylated HfO₂", "what_changes": "its form and face", "about": "These values are gathered from the members' own records, and the series may have further members that aren't given here. A pair of members is compared in the methods that have both. The methods disagree on it if two put it in opposite orders, each by more than any stated margin, and it's otherwise too close to tell if one is within that margin. Signs are counted likewise. A percentage is null where the mean size is within the margin. Agreement between methods doesn't show that they're right.", "quantities": [{"quantity": "O 1s binding energy from the clean face's vacuum level, in eV", "methods_and_checks": ["Plane-wave PAW DFT in VASP 6.6.1, as the difference of total energies with and without a core hole, corrected on a surface for the hole's periodic images. Each functional takes the same structure, which r²SCAN+rVV10 in our DFT code relaxed, mostly from a learned potential's proposal. Each element's binding energies are tied to one measured line, so the functionals' agreement on their size shows little, and it's their changes between members that test them. The runs have a frozen core, and on our test molecules r²SCAN's 2p shifts of Al, Si, P and S were on average 6 to 7% larger than all-electron PySCF's, by up to 0.6 eV, and some metals' were off by as large a share or more. A small shift whose initial- and final-state parts nearly cancel can be off by a larger one. A member with unlike atoms of an element gives the sort that its note names. Unless the quantity names an element, that atom can be of another element from one member to the next, as the one that binds comes first. Outside metals each face has its own zero, its vacuum level, so a change of binding energy between faces includes that of their potentials, and spectra wouldn't show it as it stands. Members can differ in their site and coverage, and their own records have the known errors."], "members": [{"member": "hydroxylated monoclinic HfO₂(-111), with 2.3 terminal OH and 2.3 bridging OH per nm²", "note": "1s of O in N2O, bonded to N, and to Hf of the surface; its own record has a doubt; its sort is unchecked against measurements. Its energy was slow to settle, probably as electrons drifted into a level that the hole pulls down, so every functional's value may include some or all of that transfer.", "HSE06": 540.71, "PBEsol": 540.65}, {"member": "hydroxylated monoclinic HfO₂(001), with 7.6 bridging OH per nm²", "note": "1s of O in N2O, bonded to N, and to Hf of the surface; its own record has a doubt; its sort is unchecked against measurements. Its energy was slow to settle, probably as electrons drifted into a level that the hole pulls down, so every functional's value may include some or all of that transfer.", "HSE06": 540.93, "PBEsol": 540.87}, {"member": "amorphous HfO₂ with 6.7 OH per nm²", "note": "1s of O in N2O, bonded to N; its own record has a doubt; its sort is unchecked against measurements. Its energy was slow to settle, probably as electrons drifted into a level that the hole pulls down, so every functional's value may include some or all of that transfer.", "r²SCAN": 540.17, "HSE06": 540.2, "PBEsol": 540.02}]}, {"quantity": "shift from free N2O's O bonded to N, in eV", "methods_and_checks": ["Plane-wave PAW DFT in VASP 6.6.1, as the difference of total energies with and without a core hole, corrected on a surface for the hole's periodic images. Each functional takes the same structure, which r²SCAN+rVV10 in our DFT code relaxed, mostly from a learned potential's proposal. Each element's binding energies are tied to one measured line, so the functionals' agreement on their size shows little, and it's their changes between members that test them. The runs have a frozen core, and on our test molecules r²SCAN's 2p shifts of Al, Si, P and S were on average 6 to 7% larger than all-electron PySCF's, by up to 0.6 eV, and some metals' were off by as large a share or more. A small shift whose initial- and final-state parts nearly cancel can be off by a larger one. A member with unlike atoms of an element gives the sort that its note names. Unless the quantity names an element, that atom can be of another element from one member to the next, as the one that binds comes first. Outside metals each face has its own zero, its vacuum level, so a change of binding energy between faces includes that of their potentials, and spectra wouldn't show it as it stands. Members can differ in their site and coverage, and their own records have the known errors."], "members": [{"member": "hydroxylated monoclinic HfO₂(-111), with 2.3 terminal OH and 2.3 bridging OH per nm²", "note": "1s of O in N2O, bonded to N, and to Hf of the surface; counted from free N2O's O bonded to N; its own record has a doubt; its sort is unchecked against measurements. Its energy was slow to settle, probably as electrons drifted into a level that the hole pulls down, so every functional's value may include some or all of that transfer.", "HSE06": -0.97, "PBEsol": -1.17}, {"member": "hydroxylated monoclinic HfO₂(001), with 7.6 bridging OH per nm²", "note": "1s of O in N2O, bonded to N, and to Hf of the surface; counted from free N2O's O bonded to N; its own record has a doubt; its sort is unchecked against measurements. Its energy was slow to settle, probably as electrons drifted into a level that the hole pulls down, so every functional's value may include some or all of that transfer.", "HSE06": -0.76, "PBEsol": -0.95}, {"member": "amorphous HfO₂ with 6.7 OH per nm²", "note": "1s of O in N2O, bonded to N; counted from free N2O's O bonded to N; its own record has a doubt; its sort is unchecked against measurements. Its energy was slow to settle, probably as electrons drifted into a level that the hole pulls down, so every functional's value may include some or all of that transfer.", "r²SCAN": -1.63, "HSE06": -1.48, "PBEsol": -1.8}]}, {"quantity": "N 1s binding energy from the clean face's vacuum level, in eV", "methods_and_checks": ["Plane-wave PAW DFT in VASP 6.6.1, as the difference of total energies with and without a core hole, corrected on a surface for the hole's periodic images. Each functional takes the same structure, which r²SCAN+rVV10 in our DFT code relaxed, mostly from a learned potential's proposal. Each element's binding energies are tied to one measured line, so the functionals' agreement on their size shows little, and it's their changes between members that test them. The runs have a frozen core, and on our test molecules r²SCAN's 2p shifts of Al, Si, P and S were on average 6 to 7% larger than all-electron PySCF's, by up to 0.6 eV, and some metals' were off by as large a share or more. A small shift whose initial- and final-state parts nearly cancel can be off by a larger one. A member with unlike atoms of an element gives the sort that its note names. Unless the quantity names an element, that atom can be of another element from one member to the next, as the one that binds comes first. Outside metals each face has its own zero, its vacuum level, so a change of binding energy between faces includes that of their potentials, and spectra wouldn't show it as it stands. Members can differ in their site and coverage, and their own records have the known errors."], "members": [{"member": "hydroxylated monoclinic HfO₂(-111), with 2.3 terminal OH and 2.3 bridging OH per nm²", "note": "1s of N in N2O, bonded to N and O; its own record has a doubt; its sort is unchecked against measurements. Its energy was slow to settle, probably as electrons drifted into a level that the hole pulls down, so every functional's value may include some or all of that transfer. Its values, but for PBEsol's, are from a second start, which stops sooner, with less transfer of electrons, and where a transfer is real the first may be the better.", "HSE06": 411.42, "PBEsol": 410.45}, {"member": "amorphous HfO₂ with 6.7 OH per nm²", "note": "1s of N in N2O, bonded to N, and to Hf of the surface; its own record has a doubt; its sort is unchecked against measurements. Its energy was slow to settle, probably as electrons drifted into a level that the hole pulls down, so every functional's value may include some or all of that transfer.", "HSE06": 407.05, "PBEsol": 406.52}]}, {"quantity": "shift from free N2O's N bonded to N and O, in eV", "methods_and_checks": ["Plane-wave PAW DFT in VASP 6.6.1, as the difference of total energies with and without a core hole, corrected on a surface for the hole's periodic images. Each functional takes the same structure, which r²SCAN+rVV10 in our DFT code relaxed, mostly from a learned potential's proposal. Each element's binding energies are tied to one measured line, so the functionals' agreement on their size shows little, and it's their changes between members that test them. The runs have a frozen core, and on our test molecules r²SCAN's 2p shifts of Al, Si, P and S were on average 6 to 7% larger than all-electron PySCF's, by up to 0.6 eV, and some metals' were off by as large a share or more. A small shift whose initial- and final-state parts nearly cancel can be off by a larger one. A member with unlike atoms of an element gives the sort that its note names. Unless the quantity names an element, that atom can be of another element from one member to the next, as the one that binds comes first. Outside metals each face has its own zero, its vacuum level, so a change of binding energy between faces includes that of their potentials, and spectra wouldn't show it as it stands. Members can differ in their site and coverage, and their own records have the known errors."], "members": [{"member": "hydroxylated monoclinic HfO₂(-111), with 2.3 terminal OH and 2.3 bridging OH per nm²", "note": "1s of N in N2O, bonded to N and O; counted from free N2O's N bonded to N and O; its own record has a doubt; its sort is unchecked against measurements. Its energy was slow to settle, probably as electrons drifted into a level that the hole pulls down, so every functional's value may include some or all of that transfer. Its values, but for PBEsol's, are from a second start, which stops sooner, with less transfer of electrons, and where a transfer is real the first may be the better.", "HSE06": -1.44, "PBEsol": -1.94}, {"member": "amorphous HfO₂ with 6.7 OH per nm²", "note": "1s of N in N2O, bonded to N and O; counted from free N2O's N bonded to N and O; its own record has a doubt; its sort is unchecked against measurements. Its energy was slow to settle, probably as electrons drifted into a level that the hole pulls down, so every functional's value may include some or all of that transfer. Its values, but for PBEsol's, are from a second start, which stops sooner, with less transfer of electrons, and where a transfer is real the first may be the better.", "HSE06": -1.92, "PBEsol": -2.53}]}, {"quantity": "shift from free N2O's N bonded to N, in eV", "methods_and_checks": ["Plane-wave PAW DFT in VASP 6.6.1, as the difference of total energies with and without a core hole, corrected on a surface for the hole's periodic images. Each functional takes the same structure, which r²SCAN+rVV10 in our DFT code relaxed, mostly from a learned potential's proposal. Each element's binding energies are tied to one measured line, so the functionals' agreement on their size shows little, and it's their changes between members that test them. The runs have a frozen core, and on our test molecules r²SCAN's 2p shifts of Al, Si, P and S were on average 6 to 7% larger than all-electron PySCF's, by up to 0.6 eV, and some metals' were off by as large a share or more. A small shift whose initial- and final-state parts nearly cancel can be off by a larger one. A member with unlike atoms of an element gives the sort that its note names. Unless the quantity names an element, that atom can be of another element from one member to the next, as the one that binds comes first. Outside metals each face has its own zero, its vacuum level, so a change of binding energy between faces includes that of their potentials, and spectra wouldn't show it as it stands. Members can differ in their site and coverage, and their own records have the known errors."], "members": [{"member": "hydroxylated monoclinic HfO₂(-111), with 2.3 terminal OH and 2.3 bridging OH per nm²", "note": "1s of N in N2O, bonded to N; counted from free N2O's N bonded to N; its own record has a doubt; its sort is unchecked against measurements. Its energy was slow to settle, probably as electrons drifted into a level that the hole pulls down, so every functional's value may include some or all of that transfer.", "r²SCAN": -1.32, "HSE06": -1.08, "PBEsol": -1.4}, {"member": "hydroxylated monoclinic HfO₂(001), with 7.6 bridging OH per nm²", "note": "1s of N in N2O, bonded to N; counted from free N2O's N bonded to N; its own record has a doubt; its sort is unchecked against measurements. Its energy was slow to settle, probably as electrons drifted into a level that the hole pulls down, so every functional's value may include some or all of that transfer.", "HSE06": -0.97, "PBEsol": -1.25}, {"member": "amorphous HfO₂ with 6.7 OH per nm²", "note": "1s of N in N2O, bonded to N, and to Hf of the surface; counted from free N2O's N bonded to N; its own record has a doubt; its sort is unchecked against measurements. Its energy was slow to settle, probably as electrons drifted into a level that the hole pulls down, so every functional's value may include some or all of that transfer.", "HSE06": -1.68, "PBEsol": -1.94}]}, {"quantity": "shift from the substrate's own line, of a surface atom that the species has changed, in eV", "methods_and_checks": ["Plane-wave PAW DFT in VASP 6.6.1, as the difference of total energies with and without a core hole, corrected on a surface for the hole's periodic images. Each functional takes the same structure, which r²SCAN+rVV10 in our DFT code relaxed, mostly from a learned potential's proposal. Each element's binding energies are tied to one measured line, so the functionals' agreement on their size shows little, and it's their changes between members that test them. The runs have a frozen core, and on our test molecules r²SCAN's 2p shifts of Al, Si, P and S were on average 6 to 7% larger than all-electron PySCF's, by up to 0.6 eV, and some metals' were off by as large a share or more. A small shift whose initial- and final-state parts nearly cancel can be off by a larger one. A member with unlike atoms of an element gives the sort that its note names. Unless the quantity names an element, that atom can be of another element from one member to the next, as the one that binds comes first. Outside metals each face has its own zero, its vacuum level, so a change of binding energy between faces includes that of their potentials, and spectra wouldn't show it as it stands. Members can differ in their site and coverage, and their own records have the known errors."], "members": [{"member": "hydroxylated monoclinic HfO₂(-111), with 2.3 terminal OH and 2.3 bridging OH per nm²", "note": "4f7/2 of surface Hf bonded to 6 O, and to O of the species; its sort is unchecked against measurements", "r²SCAN": 0.21, "HSE06": 0.23, "PBEsol": 0.21}, {"member": "hydroxylated monoclinic HfO₂(001), with 7.6 bridging OH per nm²", "note": "4f7/2 of surface Hf bonded to 6 O, and to O of the species; its sort is unchecked against measurements", "r²SCAN": 0.07, "HSE06": 0.08, "PBEsol": 0.09}, {"member": "amorphous HfO₂ with 6.7 OH per nm²", "note": "4f7/2 of surface Hf bonded to 6 O, and to N of the species; its sort is unchecked against measurements", "r²SCAN": 0.32, "HSE06": 0.35, "PBEsol": 0.31}], "agreement": {"margin": 0.1, "all methods": {"on_each_member's_sign": {"agree": 2, "disagree": 0, "too_close_to_tell": 1}, "on_each_pair's_order": {"agree": 2, "disagree": 0, "too_close_to_tell": 1}}, "HSE06 against r²SCAN": {"on_each_member's_sign": {"agree": 2, "disagree": 0, "too_close_to_tell": 1}, "on_each_pair's_order": {"agree": 3, "disagree": 0}, "mean_difference": 0.02, "mean_absolute_difference_as_percent_of_the_mean_size": 10.0, "mean_absolute_difference_in_changes_between_members_as_percent_of_their_mean_size": 8.0}, "PBEsol against r²SCAN": {"on_each_member's_sign": {"agree": 2, "disagree": 0, "too_close_to_tell": 1}, "on_each_pair's_order": {"agree": 2, "disagree": 0, "too_close_to_tell": 1}, "mean_difference": 0.00333, "mean_absolute_difference_as_percent_of_the_mean_size": 5.0, "mean_absolute_difference_in_changes_between_members_as_percent_of_their_mean_size": 12.0}}}]}